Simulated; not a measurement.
{"formula": "Mn2RuSn", "space_group": "I-4m2", "property": "Bader charges", "method": {"name": "r²SCAN, with Bader's analysis of the density", "program": "our DFT code", "known_error": "In our tests on over 100 crystals, our DFT code's and VASP's mean charges of an element differed by 0.01 e in the median, and by about 0.3 e at most, in perchlorates, where our DFT code's match a calculation with all the electrons."}, "notes": ["A Bader charge is not an oxidation state: in a salt it's usually smaller, and in an alloy it also counts how the atoms share the space.", "Our own script averages the atoms' charges, and gives any maximum of the density on a bond between two like atoms of a non-metal or metalloid to those atoms.", "Electrons between the atoms, as in an electride, count as an atom's unless the density has a maximum there.", "The values leave out spin–orbit coupling.", "The remaining notes are on the crystal's structure and ground state.", "r²SCAN can give a metal moments that are too large, or that the real one lacks, and can choose the wrong order.", "r²SCAN's large moments on Mn made several metals' volumes over 5% too large in our tests."], "caution": "The crystal's structure or ground state is in some doubt; see the notes after the results.", "values": {"mean_charges_e": {"Mn": 0.49, "Ru": -0.91, "Sn": -0.08}, "mean_basin_volumes_Å3": {"Mn": 12.2, "Ru": 19.0, "Sn": 18.3}}, "structure": {"cell": {"a": 3.977, "c": 7.804}, "sites": [["Mn", "2a", 0, 0, 0], ["Mn", "2c", 0, 0.5, 0.25], ["Ru", "2b", 0, 0, 0.5], ["Sn", "2d", 0, 0.5, 0.75]], "relaxed_in": "r²SCAN", "starting_structure": "a calculated one from the Materials Project"}, "ground_state": {"method": "r²SCAN", "program": "our DFT code", "energy_above_hull_meV_per_atom": 0, "magnetic_order": "ferrimagnetic"}, "notes_on_the_results": {"notes": ["The remaining notes are on the crystal's structure and ground state.", "The crystal's relaxation began in space group F-43m with 4 atoms in the primitive cell, and didn't keep that symmetry.", "Its opposed Mn moments are equal, as in an antiferromagnet, and it counts as ferrimagnetic only because no symmetry relates their sites.", "Against the structure on which the magnetic orders were first compared, the lowest one's relaxation strains the crystal by up to 21.2%."]}, "run_times": {"this_property": ["Our DFT code, r²SCAN single point with Bader charges (16 atoms, 864 k-points, spin-polarised): 2.3 min on 16 vCPUs (AMD EPYC)."]}}